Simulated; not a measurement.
{"material": "amorphous Hf₀.₇Ge₀.₃O₁.₄₅N₀.₃₆ on 4H-SiC", "family": "amorphous insulators on GaN and silicon carbide", "design": {"channel": "4H-SiC", "host": "Hf", "guest": "Ge", "share": 0.3, "nitrogen": 0.2}, "what": "one cell of amorphous Hf₀.₇Ge₀.₃O₁.₄₅N₀.₃₆", "formula": "Hf26Ge11N14O53", "method": "Quenched from the melt with the learned potential PET-MAD, which also gave the vibrations, and relaxed with its cell in r²SCAN (our DFT code). The gap with vibrations is from one snapshot, so its difference from the gap at rest is noisy. A gap is at Γ. It passes over one filled level for every 20 anions, and up to as many empty ones that are spread over fewer than ten atoms. The optical permittivity is from r²SCAN in VASP.", "check_against_measurements": {"summary": "Barriers for holes were compared with 18 photoemission values from three groups, mostly of simple oxides on GaN. A change of insulator within one group's values was 0.63 eV off, against 1.03 eV for predicting no change, but among the metal oxides alone it was hardly better than predicting no change. Barriers for electrons failed the same check (1.6 eV off, no better than no change), and oxynitrides, the interface's own dipole and the other properties are unchecked.", "properties": {"barrier for holes": {"bar": "missed, with an error in a change of 0.63 eV, where 0.5 was allowed and predicting no change gives 1.03", "least_change_taken_as_resolved": "0.65 eV"}}, "failed": {"barrier for electrons": "an error in a change of 1.63 eV, against a bar of 0.50 and 1.60 for predicting no change"}}, "known_limit": "Against 12 measured cases on GaN and SiC, ten of this method's conduction edges were within about 0.8 eV, as often high as low. MgO's was about 3 eV too low, and that of an oxide of Al and Ti 1.5 eV too high. So a change in the barrier for electrons between insulators was no better than predicting none.", "caveats": ["By our own rule, a cell is partly crystallised if its cations' strongest Bragg peak is over half a perfect crystal's. Glassy ones have 0.15 to 0.4 of it, and some lie between.", "The hybrid's gaps of these glasses can miss those of real films by about 2 eV either way. Silica's is 9.9 eV against a measured 8.9 (Afanas'ev and Stesmans, 2000), and MgO's barriers on GaN are 2.3 eV for holes and 0.1 for electrons, against a measured 1.2 and 2.8 (Supardan and colleagues, 2019)."], "quench_ps": 14.1, "partly_crystallised": false, "density_g_cm3": 7.403, "optical_permittivity_zz": 4.089, "gap_ev": {"r2scan": 3.675, "hse06": 4.583, "dielectric_dependent_pbe0": 5.284, "dielectric_dependent_pbe0_with_vibrations": 5.021}, "cations": {"Ge": {"anions_around": 3.909, "median_bond_angstrom": 1.823}, "Hf": {"anions_around": 6.269, "median_bond_angstrom": 2.128}}, "largest_force_left_ev_angstrom": 0.053, "structure_from_learned_potential": {"lattice_angstrom": [[11.33, 0.0, 0.0], [0.0, 11.33, 0.0], [0.0, 0.0, 11.33]], "sites_fractional": [["N", 0.2926, 0.0661, 0.503], ["O", 0.7594, 0.6611, 0.1241], ["Hf", 0.3007, 0.4837, 0.1112], ["O", 0.5563, 0.6651, 0.6314], ["Ge", 0.3322, 0.6007, 0.3347], ["Hf", 0.0815, 0.7376, 0.0797], ["O", 0.4038, 0.8297, 0.5057], ["O", 0.2004, 0.8625, 0.0771], ["Hf", 0.3787, 0.3931, 0.5647], ["O", 0.2811, 0.1813, 0.8953], ["O", 0.1141, 0.593, 0.7173], ["O", 0.0394, 0.2596, 0.9531], ["Hf", 0.8794, 0.4313, 0.7096], ["O", 0.7335, 0.4255, 0.9939], ["O", 0.0213, 0.3787, 0.6012], ["Hf", 0.9868, 0.0874, 0.3441], ["Ge", 0.1297, 0.1582, 0.8828], ["N", 0.7996, 0.3765, 0.5185], ["Hf", 0.1429, 0.5359, 0.5511], ["O", 0.3769, 0.8967, 0.9395], ["Hf", 0.8198, 0.5815, 0.9669], ["O", 0.8676, 0.4842, 0.2803], ["Ge", 0.4391, 0.0127, 0.8413], ["Ge", 0.2539, 0.1207, 0.6624], ["O", 0.8919, 0.5918, 0.6241], ["Hf", 0.8226, 0.5626, 0.4458], ["O", 0.2179, 0.3866, 0.5015], ["O", 0.5442, 0.0296, 0.4941], ["Hf", 0.8246, 0.806, 0.2159], ["O", 0.8577, 0.2392, 0.7646], ["O", 0.9927, 0.712, 0.238], ["Hf", 0.8176, 0.9128, 0.9344], ["O", 0.8541, 0.1268, 0.2396], ["Ge", 0.4414, 0.1381, 0.522], ["O", 0.5255, 0.7628, 0.0766], ["O", 0.6567, 0.2186, 0.0404], ["Hf", 0.9863, 0.7314, 0.7206], ["Ge", 0.5643, 0.7427, 0.9284], ["O", 0.3612, 0.4576, 0.2761], ["O", 0.742, 0.9261, 0.1077], ["O", 0.3126, 0.7345, 0.691], ["Ge", 0.0679, 0.4239, 0.9732], ["Ge", 0.4176, 0.6906, 0.5776], ["N", 0.3548, 0.934, 0.2703], ["Hf", 0.6345, 0.3716, 0.4361], ["O", 0.1132, 0.867, 0.7178], ["N", 0.3058, 0.9846, 0.7384], ["Hf", 0.0082, 0.7833, 0.4233], ["N", 0.3601, 0.4788, 0.7267], ["O", 0.6595, 0.6237, 0.8942], ["N", 0.4385, 0.7089, 0.2833], ["N", 0.3385, 0.5761, 0.4954], ["Hf", 0.5697, 0.3731, 0.0369], ["Hf", 0.5996, 0.6378, 0.2331], ["O", 0.5807, 0.039, 0.2561], ["O", 0.6493, 0.8657, 0.8864], ["N", 0.9339, 0.4475, 0.884], ["O", 0.0199, 0.5668, 0.4231], ["O", 0.9361, 0.8341, 0.0546], ["Hf", 0.0443, 0.5258, 0.2423], ["O", 0.0941, 0.0191, 0.9335], ["O", 0.1328, 0.4107, 0.128], ["O", 0.9293, 0.9208, 0.32], ["Hf", 0.3584, 0.7955, 0.1355], ["Hf", 0.9363, 0.1018, 0.6947], ["N", 0.2155, 0.4517, 0.9151], ["O", 0.6526, 0.8078, 0.2928], ["O", 0.8816, 0.9614, 0.7748], ["O", 0.001, 0.5703, 0.0609], ["O", 0.9376, 0.8182, 0.5758], ["Hf", 0.2714, 0.611, 0.8334], ["N", 0.6514, 0.537, 0.3784], ["Ge", 0.2449, 0.01, 0.3514], ["Ge", 0.9404, 0.307, 0.4893], ["O", 0.1289, 0.9296, 0.4371], ["Hf", 0.3517, 0.3404, 0.8557], ["N", 0.3789, 0.223, 0.6603], ["Hf", 0.203, 0.8962, 0.8804], ["O", 0.8258, 0.0907, 0.9732], ["O", 0.4533, 0.6593, 0.8532], ["O", 0.1295, 0.7317, 0.8954], ["Hf", 0.8345, 0.271, 0.9546], ["O", 0.3015, 0.6445, 0.0264], ["O", 0.1529, 0.7233, 0.5168], ["Hf", 0.5163, 0.908, 0.357], ["O", 0.8998, 0.3179, 0.1084], ["O", 0.5554, 0.4277, 0.5903], ["O", 0.4751, 0.27, 0.4435], ["N", 0.1077, 0.1532, 0.7209], ["O", 0.3898, 0.3428, 0.0384], ["O", 0.8356, 0.7232, 0.3864], ["N", 0.2028, 0.6258, 0.2351], ["Ge", 0.8544, 0.3221, 0.2535], ["O", 0.7025, 0.294, 0.2803], ["O", 0.7208, 0.4628, 0.7526], ["Hf", 0.7063, 0.091, 0.1544], ["O", 0.1449, 0.0979, 0.2754], ["O", 0.9352, 0.1397, 0.5184], ["N", 0.9877, 0.2898, 0.3406], ["Hf", 0.5606, 0.5288, 0.7494], ["O", 0.529, 0.5189, 0.1215], ["O", 0.5258, 0.3833, 0.8664], ["Hf", 0.2394, 0.8707, 0.5876], ["O", 0.8754, 0.7238, 0.8594]]}, "structure_after_r2scan": {"lattice_angstrom": [[11.803, -0.211, 0.271], [-0.211, 11.151, -0.189], [0.271, -0.189, 11.064]], "sites_fractional": [["N", 0.2933, 0.0685, 0.4921], ["O", 0.7646, 0.679, 0.151], ["Hf", 0.2858, 0.4838, 0.0983], ["O", 0.5605, 0.6862, 0.6279], ["Ge", 0.3312, 0.6239, 0.3292], ["Hf", 0.0419, 0.7595, 0.0785], ["O", 0.4063, 0.8465, 0.5119], ["O", 0.1985, 0.8508, 0.0784], ["Hf", 0.3685, 0.4161, 0.5477], ["O", 0.2748, 0.1959, 0.8952], ["O", 0.1353, 0.5949, 0.7402], ["O", 0.0347, 0.2547, 0.9463], ["Hf", 0.8486, 0.4445, 0.7151], ["O", 0.7424, 0.363, 0.8677], ["O", 0.9886, 0.376, 0.6151], ["Hf", 0.9817, 0.092, 0.3205], ["Ge", 0.1327, 0.1584, 0.876], ["N", 0.7865, 0.359, 0.5283], ["Hf", 0.0959, 0.5335, 0.5787], ["O", 0.3811, 0.9039, 0.9376], ["Hf", 0.82, 0.5495, 0.0142], ["O", 0.862, 0.4785, 0.2869], ["Ge", 0.4471, 0.0052, 0.8159], ["Ge", 0.2571, 0.1185, 0.6576], ["O", 0.9344, 0.6015, 0.669], ["Hf", 0.8001, 0.559, 0.4594], ["O", 0.2054, 0.4133, 0.5236], ["O", 0.5391, 0.0551, 0.4934], ["Hf", 0.7963, 0.8274, 0.2538], ["O", 0.8803, 0.165, 0.7573], ["O", 0.0465, 0.7223, 0.2596], ["Hf", 0.8099, 0.9035, 0.9689], ["O", 0.8621, 0.1295, 0.2111], ["Ge", 0.4311, 0.1554, 0.5092], ["O", 0.5296, 0.735, 0.0823], ["O", 0.6097, 0.2112, 0.0438], ["Hf", 0.9849, 0.7511, 0.7673], ["Ge", 0.5881, 0.7122, 0.9347], ["O", 0.4339, 0.5564, 0.2174], ["O", 0.7218, 0.9321, 0.1382], ["O", 0.3203, 0.7367, 0.6919], ["Ge", 0.0712, 0.4205, 0.9533], ["Ge", 0.4309, 0.705, 0.5738], ["N", 0.3468, 0.9116, 0.2713], ["Hf", 0.6285, 0.3531, 0.4347], ["O", 0.1188, 0.8802, 0.7258], ["N", 0.3104, 0.9876, 0.737], ["Hf", 0.0002, 0.7783, 0.4407], ["N", 0.3713, 0.4904, 0.7191], ["O", 0.6751, 0.5856, 0.898], ["N", 0.3786, 0.7827, 0.2811], ["N", 0.3859, 0.5879, 0.4711], ["Hf", 0.5901, 0.368, 0.9877], ["Hf", 0.6027, 0.6139, 0.2308], ["O", 0.5599, 0.0447, 0.2499], ["O", 0.6667, 0.8408, 0.8971], ["N", 0.9379, 0.449, 0.8861], ["O", 0.9901, 0.5755, 0.439], ["O", 0.9223, 0.8719, 0.1063], ["Hf", 0.0373, 0.5333, 0.2537], ["O", 0.1071, 0.0263, 0.9531], ["O", 0.1089, 0.4196, 0.1117], ["O", 0.9224, 0.9232, 0.3486], ["Hf", 0.3621, 0.8055, 0.0953], ["Hf", 0.9654, 0.0327, 0.6774], ["N", 0.2218, 0.4459, 0.9115], ["O", 0.6269, 0.7933, 0.3193], ["O", 0.9143, 0.9244, 0.8194], ["O", 0.9777, 0.5885, 0.0891], ["O", 0.9453, 0.8528, 0.6017], ["Hf", 0.2812, 0.6075, 0.8254], ["N", 0.6512, 0.5198, 0.3759], ["Ge", 0.2323, 0.998, 0.3544], ["Ge", 0.9211, 0.2881, 0.4969], ["O", 0.1362, 0.911, 0.4469], ["Hf", 0.3631, 0.3426, 0.8348], ["N", 0.37, 0.2351, 0.6519], ["Hf", 0.2076, 0.9051, 0.8897], ["O", 0.7944, 0.0865, 0.9834], ["O", 0.4743, 0.6528, 0.8525], ["O", 0.1101, 0.7508, 0.9017], ["Hf", 0.8558, 0.2448, 0.9204], ["O", 0.2997, 0.6454, 0.023], ["O", 0.143, 0.711, 0.5302], ["Hf", 0.5084, 0.9188, 0.3591], ["O", 0.8479, 0.3427, 0.0887], ["O", 0.5449, 0.4164, 0.5836], ["O", 0.4567, 0.2829, 0.4178], ["N", 0.1129, 0.1382, 0.7136], ["O", 0.4153, 0.3841, 0.0192], ["O", 0.8298, 0.7244, 0.4057], ["N", 0.2124, 0.5448, 0.2683], ["Ge", 0.8526, 0.3174, 0.2459], ["O", 0.7074, 0.265, 0.2855], ["O", 0.7299, 0.5462, 0.6497], ["Hf", 0.692, 0.1126, 0.1562], ["O", 0.1453, 0.0801, 0.2695], ["O", 0.9463, 0.1256, 0.5101], ["N", 0.9751, 0.2895, 0.3399], ["Hf", 0.5684, 0.5344, 0.7253], ["O", 0.6576, 0.4874, 0.1051], ["O", 0.5323, 0.3733, 0.8204], ["Hf", 0.2394, 0.8596, 0.5904], ["O", 0.8839, 0.7155, 0.9231]]}, "run_times": ["r²SCAN and HSE06 on the channel's crystal in our DFT code (8 atoms): 8 s on 16 vCPUs (Intel Xeon).", "melt, quench and vibrations of the glass with PET-MAD, 6 runs (104 atoms): 979 to 2,378 s each on 4 vCPUs (AMD EPYC, Intel Xeon).", "r²SCAN relaxation of the glass in our DFT code, 6 runs (104 atoms): 455 to 1,725 s each on 16 vCPUs (Intel Xeon).", "levels of the glass in our DFT code, once with HSE06 and twice with dielectric-dependent PBE0, 6 runs (104 atoms): 422 to 875 s each on 16 vCPUs (AMD EPYC, Intel Xeon).", "melt and quench of the insulator on the channel with PET-MAD, 10 runs (283 atoms): 790 to 2,731 s each on 16 vCPUs (AMD EPYC, Intel Xeon).", "r²SCAN relaxation of the stack in our DFT code, 10 runs (379 atoms): 293 to 1,492 s each on 16 vCPUs (Intel Xeon)."]}